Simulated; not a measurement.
{"formula": "Cs2TcBr6", "space_group": "Fm-3m", "property": "relaxed structure and formation energy", "method": {"name": "r²SCAN+rVV10", "program": "dft"}, "notes": ["A learned potential took the relaxation's first steps, and DFT finished it. No distortion of lower symmetry was looked for, except any that an order of spins or orbitals brings, so the crystal may be unstable against one.", "The hull is built from a list of measured and predicted phases of these elements, in the same method. Most of those were relaxed by a learned potential and then loosely by DFT, which in a few left the potential's cell as it was.", "In our tests the cohesive energies of 22 transition metals missed by 0.4 eV per atom on average, and a compound carries its elements' errors in proportion.", "The density takes Tc's mass number as 98.", "The formation energy is relative to bcc Cs, hcp Tc and solid Br₂.", "Our list of phases has no other structure of this formula, so none was compared.", "Technetium has no stable isotope, so this crystal is radioactive.", "Its gap is called direct or indirect in the zone of the magnetic cell, which is twice as large as the crystal's primitive cell and folds its bands.", "Without a U, the gap in r²SCAN+rVV10 of a compound with moments on an open d shell can be several times too narrow.", "r²SCAN+rVV10 can choose the wrong magnetic order, or give one to a crystal that really has none."], "structure": {"cell": {"a": 10.627}, "sites": [["Cs", "8c", 0.25, 0.25, 0.25], ["Tc", "4a", 0, 0, 0], ["Br", "24e", 0.2377, 0, 0]], "relaxed_in": "r²SCAN+rVV10", "before_relaxation": {"source": "a calculated one, made by putting other elements into a structure from the Materials Project or the Crystallography Open Database and relaxing it with the learned potential PET-OMat", "space_group": "Fm-3m", "cell": {"a": 11.097}, "sites": [["Cs", "8c", 0.25, 0.25, 0.25], ["Tc", "4a", 0, 0, 0], ["Br", "24e", 0.2285, 0, 0]]}}, "values": {"formation_energy_eV_per_atom": -1.367, "energy_above_hull_meV_per_atom": 0, "cohesive_energy_eV_per_atom": 3.27, "band_gap_eV": 1.89, "gap_is_direct": false, "least_direct_gap_eV": 1.91, "density_g_per_cm3": 4.67, "volume_Å3_per_atom": 33.34, "magnetic_order": "antiferromagnetic", "kind_of_order_is_decided_in_this_method": true, "net_moment_μB_per_formula_unit": 0.0, "dimensions_of_bonding": 3, "is_polar": false, "nearest_neighbours_Å": {"Tc–Br": 2.53, "Cs–Br": 3.76}, "neighbours": {"Cs": "12 Br at 3.76 Å [CsBr₁₂ cuboctahedron]", "Tc": "6 Br at 2.53 Å [TcBr₆ octahedron]", "Br": "1 Tc at 2.53 Å and 4 Cs at 3.76 Å"}, "lowest_mixture_of_other_formulas": [{"formula": "TcBr4", "space_group": "Pbca", "share_of_atoms": 0.556, "formation_energy_eV_per_atom": -0.566, "structure_is_from": "the Materials Project"}, {"formula": "CsBr", "space_group": "Pm-3m", "share_of_atoms": 0.444, "formation_energy_eV_per_atom": -2.06, "structure_is_from": "the Materials Project"}], "energy_above_that_mixture_meV_per_atom": -138}, "notes_on_the_results": {"notes": ["The relaxed crystal is itself among the listed phases, one built by analogy with a form of K₂TcBr₆."], "on_the_method": {"known_error": "On compounds with a large volume per atom in our tests, it missed measured formation enthalpies by 0.06 eV per atom and volumes by 1.7% on average. Its competing phases and elements may have used any of our builds. Put on one zero, their energies agreed within 0.13 meV per atom in nine of ten, but about one magnetic run in fifty ended in another state."}}, "run_times": {"relaxation_and_ground_state": ["r²SCAN+rVV10 single point, 7 runs: from 9 s (9 atoms, 3×3×3 k-mesh, spin-polarised) to 36 s (18 atoms, 32 k-points, spin-polarised, light settings) on 4 vCPUs (Intel Xeon), summing to 1.9 min.", "r²SCAN+rVV10 single point, 2 runs (18 atoms, spin-polarised): 9 s (64 k-points) and 11 s (32 k-points, light settings) on 16 vCPUs (Intel Xeon).", "r²SCAN+rVV10 relaxation (9 atoms, 3×3×3 k-mesh, spin-polarised, 5 steps): 17 s on 4 vCPUs (Intel Xeon).", "r²SCAN+rVV10 single point with band energies, 2 runs (18 atoms, 64 k-points, spin-polarised): 22 s (bands at 29 k-points) and 24 s (bands at 16 k-points) on 16 vCPUs (Intel Xeon).", "Together these used 26 vCPU-minutes."]}}